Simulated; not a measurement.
{"step": "SiH2F2* → SiH2F* + F*", "face": "CoSi₂(110)", "about": "Part of a network of reactions for the thermal atomic layer deposition of CoSi2 on itself. The slab was cut from the crystal at rev-vdW-DF2's lattice (a = 5.349 Å), and is 7.6 Å thick, with its lowest 60% of atoms held and Co and Si outermost. In rev-vdW-DF2 its surface energy is 16% above that of the lowest face that was tried, (111), at chemical potentials midway between those of the film's equilibria with its two neighbouring solids. In rev-vdW-DF2's tests of this slab with Cl, CO and an adatom, a finer k-mesh than the energies' moved an energy of adsorption by up to 0.03 eV (1.8%), a wider cell (where the site was the same) by 0.02 eV (1.3%), and more held layers by 0.03 eV (1.8%), where the percentages are of those energies' mean size.", "method": "Plane-wave PAW DFT in our DFT code. rev-vdW-DF2 made the structures and vibrations, from starts that learned potentials proposed, and r²SCAN+rVV10, optB88-vdW and RPBE are single points on those structures. optB88-vdW is close kin to rev-vdW-DF2, so their agreement shows little, and RPBE has no dispersion, so it binds large fragments too weakly. A star marks what is adsorbed. Each fragment is alone in its cell on a clean face, where a film that grows is crowded and rough. Energies are electronic, with no zero-point energy unless they say so. The slab is Co30Si60, with its lowest 54 atoms held, in a cell of 1.21 nm² by 25 Å, with a dipole correction. Its k-mesh is 2×2 shifted for structures and 3×3 shifted for energies, which are extrapolated from a Gaussian smearing of 0.2 eV. Each energy had a search for lower electronic states. rev-vdW-DF2's also tested for a magnet, and the other methods have spin only where it found one. Wavenumbers are with the slab held still, so by the reduced mass the stretch of a bond to one of its atoms is too low, by up to about half where that atom is much the lighter. Reactants and products are each at their lowest found, and apart, from runs that aren't among those timed here. For a metal complex that any cycle doses, a whole silane, H2, O2, O3 and N2O, that is only among the forms in which it lands from the gas. Free molecules and solids were relaxed in rev-vdW-DF2 too, in cells and meshes of their own, and each method has one cutoff for them and the slab. Atoms count as bonded within 1.22 times the sum of their covalent radii plus 0.1 Å, and hollows of different stacking aren't told apart.", "search": "The learned potential PET-MAD began 18 scans and 40 guesses with the bonds half made, and refined the lowest. Another learned potential climbed from 32 copies of the lowest tops. DFT tried 4 of the lowest paths, and a lower one may exist. Moves between sites and conformers are taken to be faster than the step. One calculator jumped between all these structures, which is the likely cause of any warning on its trajectory's energy.", "known_errors": ["Against 15 barriers of small molecules on Ru, Rh, Ir and NiAl, derived from measurements (three are those of functionals that match molecular beams, one of them RPBE), the mean absolute error was 0.41 eV (46% of the mean size) in rev-vdW-DF2, 0.50 (55%) in r²SCAN+rVV10, 0.35 (39%) in optB88-vdW and 0.16 (18%) in RPBE. On average rev-vdW-DF2 put the 7 from the gas 0.56 eV (77%) too low, the 5 splittings on the surface 0.29 eV (31%) too low and the 3 recombinations 0.28 eV (22%) too high. In rev-vdW-DF2, 29 differences between them of over 0.2 eV (0.87 on average) were 58% off, and 86% had the right sign. So rev-vdW-DF2 missed our pass mark (0.2 eV and 25%, with differences under 50% off and 85% right in sign). RPBE met it. Trends between faces are barely tested. No measured case had a halogen, a precursor or a large ligand, or was on Mo or a silicide.", "A random 162 steps were searched again on PET-MAD alone, about three times as hard and from another seed. In rev-vdW-DF2 its top was over 0.1 eV lower (about 14% of a typical barrier) in 24, and that much higher in 11. Only 10 of the lower ones were converged saddles that lead to the products, and those were at most 0.5 eV lower.", "As a test of the program alone, VASP made r²SCAN+rVV10 single points on the same structures for 1099 steps of smaller fragments without spin. Its barriers differed from our DFT code's by a mean 0.004 eV (0.6% of their mean size), and by at most 0.03."], "outcome": "The top is a saddle that was converged on DFT's forces, with a negative curvature along its mode. DFT relaxations from its two sides gave the structures before and after it. Those could stop at 0.05 eV/Å, so either may be a shelf and no true minimum.", "top_above_the_free_molecule_eV": {"rev-vdW-DF2": 0.55, "r²SCAN+rVV10": 0.43, "optB88-vdW": 0.54, "RPBE": 1.21, "range": "0.78 eV, 114% of their mean size (0.12 eV without RPBE)", "signs": "agree"}, "rates": {"about": "By transition-state theory, at kT/h over the highest in free energy of the top and the two sides, with no tunnelling, diffusion or count of equivalent paths. Where two fragments meet, a constant is per site, and is to be multiplied by both coverages. The adsorbate's atoms vibrate harmonically on a rigid slab, with imaginary modes and those under 50 cm⁻¹ raised to that, which understates the entropy of what is loosely bound.", "°C": [200, 300, 400], "backward": {"rev-vdW-DF2_zero_point_change_to_the_top_eV": 0.01, "rev-vdW-DF2_prefactor_over_the_top_at_300_°C_per_s": "4.2e+12", "log10_rate_constant_per_s": {"rev-vdW-DF2": [-2.4, 0.2, 2.1], "r²SCAN+rVV10": [-4.0, -1.1, 1.0], "optB88-vdW": [-2.0, 0.6, 2.4], "RPBE": [-3.3, -0.5, 1.4], "range": [2.0, 1.7, 1.4], "range_without_RPBE": [2.0, 1.7, 1.4]}}}, "in_rev-vdW-DF2": {"apart": {"F*": "F to 1 Si", "SiH2F*": "Si to 1 Co and 1 Si; H to 1 Co"}, "along_the_path": {"before": {"eV_against_the_top_on_the_structures_mesh": -0.77, "parting_Si2–F5_Å": 1.6, "bonded": "no bond to the slab"}, "top": {"eV_against_the_top_on_the_structures_mesh": 0.0, "parting_Si2–F5_Å": 1.76, "bonded": "F to 1 Co; Si to 1 Co and 1 Si"}, "after": {"eV_against_the_top_on_the_structures_mesh": -0.99, "parting_Si2–F5_Å": 3.49, "bonded": "Si to 1 Co; F to 1 Si"}}, "at_the_top": {"bonds_to_the_slab_Å": {"F1–Co(s)": [2.1], "Si2–Co(s)": [2.5], "Si2–Si(s)": [2.78]}, "own_bonds_Å": {"F1–Si2": 1.75, "Si2–H3": 1.49, "Si2–H4": 1.49, "Si2–F5": 1.76}, "bader_charge_e": -0.46, "bader_charges_e": {"F1": -0.82, "Si2": 2.5, "H3": -0.64, "H4": -0.63, "F5": -0.88}, "work_function_eV": {"clean": 5.09, "with_it": 5.25}, "d_band_centre_of_the_bonded_atoms_when_clean_eV": -1.17, "largest_move_of_a_slab_atom_Å": 0.19, "wavenumbers_cm-1": "63i 66 85 129 175 231 293 432 444 578 826 908 976 2152 2175", "structure_Å": "F1 0.00 0.00 2.26; Si2 1.43 1.01 2.22; H3 2.28 0.02 2.91; H4 0.80 2.10 3.02; F5 2.80 2.00 1.73; Co(s) 0.28 0.13 0.18; Si(s) 0.69 2.33 -0.12"}}, "notes": ["SiH2F2* has no energy, as it relaxed to SiHF2* + H*."], "doubts": ["Some of these results are doubtful; see the notes after them."], "notes_on_the_results": {"doubts": ["On PET-MAD the molecule broke as it landed in 45 of 112 tries, so it probably also has a faster way to split than this one."]}, "run_times": ["a search for a fragment's poses with the learned potential PET-MAD (95 atoms): 746 s on 16 vCPUs (AMD EPYC).", "a search for a step's saddles with the learned potential PET-MAD (95 atoms): 2,734 s on 16 vCPUs (AMD EPYC).", "rev-vdW-DF2 search for a saddle and its ends in our DFT code, with the learned potential PET-MAD choosing the steps, 2 runs (95 atoms): 1,698 to 2,149 s each on 16 vCPUs (AMD EPYC, Intel Xeon).", "rev-vdW-DF2 relaxation of a slab in our DFT code (90 atoms): 25 s on 16 vCPUs (AMD EPYC).", "rev-vdW-DF2 single point on a slab in our DFT code, with a search for lower electronic states, 3 runs (90 to 95 atoms): 59 to 470 s each on 16 vCPUs (AMD EPYC, Intel Xeon).", "r²SCAN+rVV10 single point on a slab in our DFT code, with a search for lower electronic states, 2 runs (90 to 95 atoms): 132 to 313 s each on 16 vCPUs (AMD EPYC, Intel Xeon).", "optB88-vdW single point on a slab in our DFT code, with a search for lower electronic states, 2 runs (90 to 95 atoms): 141 to 154 s each on 16 vCPUs (Intel Xeon).", "RPBE single point on a slab in our DFT code, with a search for lower electronic states, 2 runs (90 to 95 atoms): 37 to 38 s each on 16 vCPUs (AMD EPYC).", "searches for saddles and their ends with a learned potential, and not DFT (95 atoms): 31 s on one shared H100.", "rev-vdW-DF2 force constants of an adsorbate by finite differences in our DFT code (95 atoms): 474 s on 16 vCPUs (AMD EPYC)."]}